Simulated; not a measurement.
{"formula": "CoGa2Al6", "space_group": "P-62m", "property": "phonon-limited electrical resistivity", "method": {"name": "Harmonic phonons and their coupling to the electrons by linear response in r²SCAN, without spin–orbit coupling, and then the Boltzmann equation, whose result our own script scales to the converged plasma energy", "program": "dft", "known_error": "In our tests it gave 0.35 to 1.6 times the measured resistivities of 37 compounds, and typically 0.85 times."}, "notes": ["The mesh of phonons stands for a supercell 14 Å wide. The electrons' smearing of 0.4 eV, with which the phonons were calculated, can hide a weak charge-density wave. For the sums over the Fermi surface, the phonons and their coupling were interpolated onto a much denser mesh.", "The resistivity that is given without an axis is the inverse of the conductivity's mean over directions, the mean free path is a mean too, and the plasma energy a root mean square.", "In our tests on 20 superconductors, λ in r²SCAN was typically 1.5 times the value inferred from experiment.", "The remaining notes are on the crystal's structure and ground state.", "r²SCAN puts the magnetic metals Cr, Fe and Co too low in energy beside many of their compounds, so one that has been made can seem unstable, most of all where that element is among its competing phases."], "values": {"resistivity_300K_microohm_cm": 20, "resistivity_by_axis_300K_microohm_cm": {"a": 26, "c": 14}, "resistivity_rise_300K_percent_per_K": 0.35, "resistivity_77K_microohm_cm": 4.1, "resistivity_of_8nm_wire_along_best_of_three_axes_300K_microohm_cm": 21, "current_weighted_mean_free_path_300K_nm": 8.1, "drude_lifetime_300K_fs": 5.8, "electronic_thermal_conductivity_by_wiedemann_franz_300K_W_per_m_K": 36, "plasma_energy_eV": 6.5, "plasma_energy_by_axis_eV": {"a": 4.9, "c": 8.8}, "root_mean_square_fermi_speed_1e6_m_per_s": 0.98, "states_of_both_spins_at_fermi_level_per_eV_per_atom": 0.26, "electron_phonon_coupling_lambda": 0.76, "transport_electron_phonon_coupling": 0.89, "phonon_energy_below_which_half_of_the_transport_coupling_lies_meV": 7.1, "phonon_energy_below_which_half_of_the_resistivity_at_77K_lies_meV": 6.5}, "structure": {"cell": {"a": 6.789, "c": 3.526}, "sites": [["Co", "1a", 0, 0, 0], ["Ga", "2d", "1/3", "2/3", 0.5], ["Al", "3f", 0.3628, 0, 0], ["Al", "3g", 0.755, 0, 0.5]], "relaxed_in": "r²SCAN", "starting_structure": "a calculated one from the Alexandria database"}, "ground_state": {"method": "r²SCAN", "program": "dft", "energy_above_hull_meV_per_atom": 54, "magnetic_order": "none"}, "notes_on_the_results": {"notes": ["In μΩ cm, the resistivity is 1207 times the transport coupling, λ_tr, over the square of the plasma energy in eV, times 0.97 for how fully 300 K excites the phonons, and times 0.80 for the rest: the current favours the states that scatter least, and the bands change within kT of the Fermi level. The rise with temperature and the value at 77 K are by Ziman's formula, which at 77 K lay 10 to 80% above the full Boltzmann equation in our tests.", "The wire is a square one along c, the best of three directions at right angles, whose walls scatter every electron diffusely. Wires in other directions may differ: in our two tests on cubic metals, they gave up to 7% more in NiAl, and about twice as much in ReO₃.", "The mean free path isn't scaled to the converged plasma energy, and its convergence with the mesh for the Fermi surface wasn't checked. With an eighth of the points on the mesh for the Fermi surface, the resistivity comes out 4% lower, and changes by up to 6% along single directions, and the wire's differs by 4%. That is usually mostly the coarser mesh's own error, and no error bar. The full mesh's density of states is within 3% of the converged one. The phonons' own mesh wasn't refined."]}, "run_times": {"this_property": ["r²SCAN single point, 2 runs (9 atoms): 9 s (112 k-points) and 14 s (896 k-points) on 4 vCPUs (Intel Xeon).", "r²SCAN relaxation (9 atoms, 396 k-points, 3 steps): 19 s on 4 vCPUs (Intel Xeon).", "r²SCAN DFPT electron–phonon coupling with its ground state, Boltzmann resistivity and Eliashberg equations (9 atoms, 128 k-points, 16-point q-mesh, 3,456-point fine k- and q-mesh): 6.1 min on 16 vCPUs (AMD EPYC).", "Together these used 1.7 vCPU-hours."]}}